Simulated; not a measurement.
{"formula": "BaGa2Te4", "space_group": "I422", "property": "orbital make-up of the electronic states", "method": {"name": "r²SCAN+rVV10, with Löwdin's projections of the states", "program": "our DFT code", "known_error": "In our tests on 61 crystals, our DFT code and VASP agreed within 0.05 eV on a centre and 1 point on a share nine times in ten, but another choice of orbitals often changes a share by 10 to 60% of itself, and typically moves a centre by 0.1 eV, or by 0.3 for an early metal's d and 0.7 for a metal's p."}, "notes": ["Our DFT code projects the states on free atoms' orbitals, made orthogonal by Löwdin's method, and our own script averages over energy, so counts and shares are approximate.", "A shell's centre is the mean energy of the middle 80% of its filled states, over all its element's atoms, and its marks are the means around their 10% and 90% points. Its count includes its share of the bonds, so a formally empty shell has one too.", "Energies are from the valence-band top, and states are counted down to −17 eV. A shell may have gaps between its marks, so its centre is a mean and needn't be a level. Weight in a distant band can pull a mark far out, and the centre too.", "The shares of the highest filled and the lowest empty state are means over any states that are degenerate with them. Those within 0.3 eV can differ, since a flatter band nearby can outweigh that state.", "The rest of the states lies in shells that aren't named, such as most elements' outer s, or in no orbital, as between the atoms. Most metals' empty p shells aren't projected on, so their neighbours' counts and shares take in part of that weight.", "The empty d shell of Ba is projected on for the shares, and not for the counts.", "The d shell of Ba is wide enough to take in part of the neighbours' states, so its weight in the filled states can be too high.", "These states are calculated without spin–orbit coupling, which would split Ba 5p and Te 5p.", "The remaining notes are on the crystal's structure and ground state.", "Without spin–orbit coupling, a narrow gap in r²SCAN+rVV10 of a compound of Sb, Te, Hg or Tl can be too wide as well as too narrow.", "With spin–orbit coupling a gap in r²SCAN+rVV10 is usually too narrow, so it needn't be nearer the real one than the gap without."], "caution": "The crystal's structure or ground state is in some doubt; see the notes after the results.", "structure": {"cell": {"a": 8.509, "c": 6.719}, "sites": [["Ba", "2a", 0, 0, 0], ["Ga", "4c", 0, 0.5, 0], ["Te", "8j", 0.1691, 0.6691, 0.25]], "relaxed_in": "r²SCAN+rVV10", "starting_structure": "a calculated one from the Materials Project"}, "values": {"filled_shells": {"Ba 5p": {"electrons_per_atom": 6.0, "centre_eV": -13.04, "lower_mark_eV": -13.1, "upper_mark_eV": -12.5}, "Ga 4s": {"electrons_per_atom": 1.1, "centre_eV": -6.49, "lower_mark_eV": -11.4, "upper_mark_eV": -3.9}, "Ga 4p": {"electrons_per_atom": 1.9, "centre_eV": null, "lower_mark_eV": null, "upper_mark_eV": -1.2}, "Te 5s": {"electrons_per_atom": 1.7, "centre_eV": -10.33, "lower_mark_eV": -11.6, "upper_mark_eV": -6.4}, "Te 5p": {"electrons_per_atom": 4.5, "centre_eV": -1.78, "lower_mark_eV": -4.6, "upper_mark_eV": -0.5}}, "shares_within_0.3_eV_of_the_valence_band_top_percent": {"Te 5p": 91, "Ga 4p": 4, "Ba 5d": 2, "Te 5s": 1, "the rest": 2}, "shares_within_0.3_eV_of_the_conduction_band_bottom_percent": {"Ga 4s": 41, "Te 5p": 37, "Ba 5d": 15, "Ga 4p": 2, "the rest": 4}, "shares_of_the_highest_filled_state_percent": {"Te 5p": 86, "Ga 4p": 12, "the rest": 1}, "shares_of_the_lowest_empty_state_percent": {"Ga 4s": 44, "Te 5p": 36, "Ba 5d": 16, "the rest": 4}}, "ground_state": {"method": "r²SCAN+rVV10", "program": "our DFT code", "energy_above_hull_meV_per_atom": 7, "magnetic_order": "none"}, "notes_on_the_results": {"notes": ["Part of Ga 4p lies far down, among the s bands, which pull its lower mark down to −10.7 eV, and can pull its centre too, which comes out at −4.59 eV, so neither is given as a value.", "The highest energy at which Ba 5p holds most of the states is −12.95 eV, and the next band begins 0.95 eV above that.", "The remaining notes are on the crystal's structure and ground state.", "The crystal lies 7 meV per atom above another structure of this formula, one built by analogy with a form of BaAl₂Te₄, in space group P4/nbm."]}, "run_times": {"this_property": ["Our DFT code, r²SCAN+rVV10 single point with density of states, 2 runs (7 atoms, 6×6×6 k-mesh, 11×11×11 k-mesh for the density of states): 26 to 27 s each on 16 vCPUs (AMD EPYC).", "Of these, the runs added for the analysis of the shells (methods run: r²SCAN+rVV10) used 7.2 vCPU-minutes.", "Of these, the runs added for the analysis of the band edges (methods run: r²SCAN+rVV10) used 6.9 vCPU-minutes.", "A calculation may also rest on runs that weren't added for it."]}}